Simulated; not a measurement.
{"fragment": "C2H6", "formula": "C2H6", "face": "C49-TiSi₂(021)", "about": "Part of a network of reactions for the thermal atomic layer deposition of TiSi2 on itself. The slab was cut from the crystal at rev-vdW-DF2's lattice (a = 3.537, b = 13.585, c = 3.572 Å), and is 8.6 Å thick, with its lowest 56% of atoms held and Si outermost. In rev-vdW-DF2 it had the lowest surface energy, by only 0.1%, of 34 endings of 9 low-index faces that aren't polar, each in its smallest cell, at chemical potentials midway between those of the film's equilibria with its two neighbouring solids. In rev-vdW-DF2's tests of this slab with Cl, CO and an adatom, a finer k-mesh than the energies' moved an energy of adsorption by up to 0.010 eV (0.7%), a wider cell (where the site was the same) by 0.01 eV (0.8%), and more held layers by 0.04 eV (3.3%), where the percentages are of those energies' mean size. By rev-vdW-DF2's static energies this ending would take up more Si even at the film's Si-poor limit, so a lone fragment here binds to a face that would probably be partly covered. The solid TiSi2 of a cycle's reactions is the usual form, against which this one's static energy is -0.015 eV an atom in rev-vdW-DF2. The film is taken to be this form of the crystal, though it may grow in another, or be amorphous.", "method": "Plane-wave PAW DFT. rev-vdW-DF2 made the structures and vibrations, from starts that learned potentials proposed, and r²SCAN+rVV10, optB88-vdW and RPBE are single points on those structures. optB88-vdW is close kin to rev-vdW-DF2, so their agreement shows little, and RPBE has no dispersion, so it binds large fragments too weakly. A star marks what is adsorbed. Each fragment is alone in its cell on a clean face, where a film that grows is crowded and rough. Energies are electronic, with no zero-point energy unless they say so. The slab is Ti30Si60, with its lowest 50 atoms held, in a cell of 1.36 nm² by 25 Å, with a dipole correction. Its k-mesh is 2×2 shifted for structures and 3×3 for energies, which are extrapolated from a Gaussian smearing of 0.2 eV. Each energy had a search for lower electronic states. rev-vdW-DF2's also tested for a magnet, and the other methods have spin only where it found one. Free molecules and solids were relaxed in rev-vdW-DF2 too, in cells and meshes of their own, and each method has one cutoff for them and the slab. Atoms count as bonded within 1.22 times the sum of their covalent radii plus 0.1 Å, and hollows of different stacking aren't told apart. Wavenumbers are with the slab held still, so by the reduced mass the stretch of a bond to one of its atoms is too low, by up to about half where that atom is much the lighter.", "search": "The learned potential PET-MAD relaxed 40 starts, which were made by docking it at random sites. It then tried 16 changes to the lowest. Another learned potential relaxed 96 more starts. DFT relaxed 5 of the proposed structures.", "known_errors": ["Against 9 binding energies of H, O and small molecules on Ru, Rh and Ir, derived from measurements, the mean absolute error was 0.33 eV (29% of the mean size) in rev-vdW-DF2, 0.49 (43%) in r²SCAN+rVV10, 0.33 (29%) in optB88-vdW and 0.29 (25%) in RPBE. In rev-vdW-DF2, all of them were too strong. RPBE's error is mostly that of NH₃ and two alkanes, which it binds too weakly or not at all. In rev-vdW-DF2, 7 differences between them of over 0.2 eV (0.61 on average) were 25% off, and 100% had the right sign. So rev-vdW-DF2 missed our pass mark (0.2 eV and 25%, with differences under 50% off and 85% right in sign). Trends between faces are barely tested. No measured case had a halogen, a precursor or a large ligand, or was on Mo or a compound.", "A random 75 early fragments were searched again, about three times as hard and from another seed. In rev-vdW-DF2 that found a state over 0.1 eV lower (3% of a mean formation energy) in 6 of them, by at most 0.8 eV. The larger ones among them had had about 50 to 65 starts on PET-MAD, where later ones have 112."], "adsorption_energy_eV": {"reaction": "C2H6(g) → C2H6*", "rev-vdW-DF2": -0.2, "r²SCAN+rVV10": -0.2, "optB88-vdW": -0.26, "RPBE": 0.1, "range": "0.36 eV, 189% of their mean size (0.06 eV without RPBE)", "signs": "differ, but only by RPBE's"}, "formation_energy_eV": {"reaction": "2 CH4(g) → C2H6* + H2(g)", "rev-vdW-DF2": 0.51, "r²SCAN+rVV10": 0.6, "optB88-vdW": 0.46, "RPBE": 0.92, "range": "0.46 eV, 74% of their mean size (0.14 eV without RPBE)", "signs": "agree"}, "desorption": {"about": "Whole, by detailed balance with an ideal gas, assuming that every collision sticks with no barrier, on 15 sites a nm². It may react sooner. The adsorbate's atoms vibrate harmonically on a rigid slab, with imaginary modes and those under 50 cm⁻¹ raised to that, which understates the entropy of what is loosely bound.", "°C": [200, 300, 400], "rev-vdW-DF2_zero_point_change_on_adsorbing_eV": 0.01, "free_energy_of_adsorption_at_10_Pa_eV": {"rev-vdW-DF2": [0.73, 0.91, 1.09], "r²SCAN+rVV10": [0.73, 0.91, 1.08], "optB88-vdW": [0.67, 0.85, 1.03]}, "log10_rate_constant_per_s": {"rev-vdW-DF2": [11.9, 12.1, 12.2], "r²SCAN+rVV10": [11.9, 12.1, 12.2], "optB88-vdW": [11.4, 11.6, 11.8], "range": [0.5, 0.5, 0.4]}, "unbound_at_this_structure_or_too_weakly_bound_for_a_rate_in": ["RPBE"]}, "in_rev-vdW-DF2": {"bonded": "no bond to the slab", "bonds_to_the_slab_Å": "none, and the nearest contact is 3.22 Å", "own_bonds_Å": {"C1–H2": 1.1, "C1–H3": 1.1, "C1–H4": 1.1, "C1–C5": 1.53, "C5–H6": 1.1, "C5–H7": 1.1, "C5–H8": 1.1}, "bader_charge_e": -0.03, "bader_charges_e": {"C1": 0.03, "H2": -0.01, "H3": -0.02, "H4": -0.02, "C5": 0.03, "H6": -0.01, "H7": -0.03, "H8": -0.01}, "work_function_eV": {"clean": 4.95, "with_it": 4.89}, "largest_move_of_a_slab_atom_Å": 0.01, "wavenumbers_cm-1": "28i 31 50 55 67 86 301 796 798 984 1174 1178 1360 1368 1442 1444 1449 1449 2926 2930 2977 2978 3004 3008", "structure_Å": "C1 0.00 0.00 3.35; H2 0.58 -0.01 4.28; H3 0.71 -0.14 2.52; H4 -0.67 -0.88 3.37; C5 -0.78 1.30 3.19; H6 -0.12 2.17 3.15; H7 -1.38 1.30 2.26; H8 -1.49 1.45 4.02"}, "run_times": ["a search for a fragment's poses with the learned potential PET-MAD (98 atoms): 251 s on 16 vCPUs (Intel Xeon).", "relaxations with a learned potential, and not DFT (98 atoms): 16 s on one shared H100.", "rev-vdW-DF2 relaxation of a slab, 6 runs (90 to 98 atoms): 52 to 497 s each on 16 vCPUs (AMD EPYC, Intel Xeon).", "rev-vdW-DF2 single point on a slab, with a search for lower electronic states, 3 runs (90 to 98 atoms): 31 to 310 s each on 16 vCPUs (AMD EPYC, Intel Xeon).", "r²SCAN+rVV10 single point on a slab, with a search for lower electronic states, 2 runs (90 to 98 atoms): 119 to 276 s each on 16 vCPUs (AMD EPYC, Intel Xeon).", "optB88-vdW single point on a slab, with a search for lower electronic states, 2 runs (90 to 98 atoms): 33 to 92 s each on 16 vCPUs (AMD EPYC, Intel Xeon).", "RPBE single point on a slab, with a search for lower electronic states, 2 runs (90 to 98 atoms): 44 s each on 16 vCPUs (AMD EPYC).", "rev-vdW-DF2 force constants of an adsorbate by finite differences in the DFT code, 2 runs (98 atoms): 304 to 307 s each on 16 vCPUs (AMD EPYC)."]}